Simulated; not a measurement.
{"fragment": "CH3C(C)C(C)CH2", "formula": "C6H5", "face": "RuAl(110)", "about": "Part of a network of reactions for the thermal atomic layer deposition of RuAl on itself. The slab was cut from the crystal at rev-vdW-DF2's lattice (a = 2.993 Å), and is 6.3 Å thick, with its lowest 50% of atoms held and Al and Ru outermost. In rev-vdW-DF2 its surface energy is 42% above that of the lowest face that was tried, (100), at chemical potentials midway between those of the film's equilibria with its two neighbouring solids. In rev-vdW-DF2's tests of this slab with Cl, CO and an adatom, a finer k-mesh than the energies' moved an energy of adsorption by up to 0.007 eV (0.4%), a wider cell (where the site was the same) by 0.01 eV (0.6%), and more held layers by 0.05 eV (2.7%), where the percentages are of those energies' mean size. The clean slab has no moment in rev-vdW-DF2, but r²SCAN+rVV10 has a magnetic state that is 1 meV an atom lower, which isn't used.", "method": "Plane-wave PAW DFT. rev-vdW-DF2 made the structures and vibrations, from starts that learned potentials proposed, and r²SCAN+rVV10, optB88-vdW and RPBE are single points on those structures. optB88-vdW is close kin to rev-vdW-DF2, so their agreement shows little, and RPBE has no dispersion, so it binds large fragments too weakly. A star marks what is adsorbed. Each fragment is alone in its cell on a clean face, where a film that grows is crowded and rough. Energies are electronic, with no zero-point energy unless they say so. The slab is Al32Ru32, with its lowest 32 atoms held, in a cell of 1.01 nm² by 25 Å, with a dipole correction. Its k-mesh is 2×2 shifted for structures and 3×3 for energies, which are extrapolated from a Gaussian smearing of 0.2 eV. Each energy had a search for lower electronic states. rev-vdW-DF2's also tested for a magnet, and the other methods have spin only where it found one. Free molecules and solids were relaxed in rev-vdW-DF2 too, in cells and meshes of their own, and each method has one cutoff for them and the slab. Atoms count as bonded within 1.22 times the sum of their covalent radii plus 0.1 Å, and hollows of different stacking aren't told apart. Wavenumbers are with the slab held still, so by the reduced mass the stretch of a bond to one of its atoms is too low, by up to about half where that atom is much the lighter.", "search": "The learned potential PET-MAD relaxed 112 starts, which were made by docking it at random sites. It then tried 96 changes to the lowest. Another learned potential relaxed 144 more starts. DFT relaxed 4 of the proposed structures.", "known_errors": ["Against 9 binding energies of H, O and small molecules on Ru, Rh and Ir, derived from measurements, the mean absolute error was 0.33 eV (29% of the mean size) in rev-vdW-DF2, 0.49 (43%) in r²SCAN+rVV10, 0.33 (29%) in optB88-vdW and 0.29 (25%) in RPBE. In rev-vdW-DF2, all of them were too strong. RPBE's error is mostly that of NH₃ and two alkanes, which it binds too weakly or not at all. In rev-vdW-DF2, 7 differences between them of over 0.2 eV (0.61 on average) were 25% off, and 100% had the right sign. So rev-vdW-DF2 missed our pass mark (0.2 eV and 25%, with differences under 50% off and 85% right in sign). Trends between faces are barely tested. No measured case had a halogen, a precursor or a large ligand, or was on Mo or a compound.", "A random 75 early fragments were searched again, about three times as hard and from another seed. In rev-vdW-DF2 that found a state over 0.1 eV lower (3% of a mean formation energy) in 6 of them, by at most 0.8 eV. The larger ones among them had had about 50 to 65 starts on PET-MAD, where later ones have 112."], "first_starts_that_became_something_else_on_PET-MAD": {"CH2CC(CH3)CC*": 2, "CH3CCC(C)CH2*": 2, "cyclo[C(CH2)C(CH3)CC]*": 1, "cyclo[C(C(C)(CH3))CCH2]*": 1}, "formation_energy_eV": {"reaction": "6 CH4(g) → CH3C(C)C(C)CH2* + 9.5 H2(g)", "rev-vdW-DF2": 5.93, "r²SCAN+rVV10": 6.52, "optB88-vdW": 6.08, "RPBE": 7.85, "range": "1.92 eV, 29% of their mean size (0.59 eV without RPBE)", "signs": "agree"}, "in_rev-vdW-DF2": {"bonded": "C to 1 Al and 2 Ru (×2); C to 1 Ru (×3)", "bonds_to_the_slab_Å": {"C1–Ru(s)": [1.9, 2.06], "C1–Al(s)": [2.19], "C2–Ru(s)": [2.27], "C3–Ru(s)": [2.27], "C6–Ru(s)": [2.45], "C7–Ru(s)": [1.94, 2.0], "C7–Al(s)": [2.18]}, "own_bonds_Å": {"C1–C2": 1.44, "C2–C3": 1.43, "C2–C6": 1.53, "C6–C7": 1.42, "C6–C8": 1.52}, "bader_charge_e": -1.56, "bader_charges_e": {"C1": -0.71, "C2": -0.09, "C3": -0.13, "C6": -0.09, "C7": -0.72, "C8": 0.04}, "work_function_eV": {"clean": 4.91, "with_it": 4.47}, "d_band_centre_of_the_bonded_atoms_when_clean_eV": -0.83, "largest_move_of_a_slab_atom_Å": 0.3, "wavenumbers_cm-1": "104 161 182 197 252 268 302 325 434 460 489 551 577 600 687 749 874 960 992 1010 1072 1191 1232 1293 1352 1418 1427 1431 2918 2993 3024 3035 3111", "poses_and_their_eV_above_it_on_the_structures_mesh": [["C to 1 Al and 2 Ru (×2); C to 1 Ru (×3)", 0.0], ["C to 1 Al and 2 Ru (×2)", 0.23], ["C to 1 Al and 2 Ru (×2); C to 1 Ru (×3)", 0.28]], "structure_Å": "C1 0.00 0.00 1.30; C2 -1.20 -0.41 1.98; C3 -1.14 -1.78 2.39; H4 -2.06 -2.27 2.73; H5 -0.22 -2.15 2.85; C6 -2.44 0.47 2.08; C7 -2.53 1.65 1.29; C8 -3.21 0.36 3.38; H9 -2.54 0.58 4.23; H10 -4.04 1.07 3.39; H11 -3.61 -0.65 3.52; Al(s) -1.28 0.82 -0.29; Ru(s) 1.25 0.76 0.09; Ru(s) -0.52 -1.67 0.21; Ru(s) -3.86 0.76 0.10; Ru(s) -2.21 3.17 0.13"}, "run_times": ["a search for a fragment's poses with the learned potential PET-MAD (75 atoms): 448 s on 16 vCPUs (AMD EPYC).", "relaxations with a learned potential, and not DFT (75 atoms): 22 s on one shared H100.", "rev-vdW-DF2 relaxation of a slab, 5 runs (64 to 75 atoms): 22 to 318 s each on 16 vCPUs (AMD EPYC, Intel Xeon).", "rev-vdW-DF2 single point on a slab, with a search for lower electronic states, 3 runs (64 to 75 atoms): 15 to 615 s each on 16 vCPUs (AMD EPYC, Intel Xeon).", "r²SCAN+rVV10 single point on a slab, with a search for lower electronic states, 2 runs (64 to 75 atoms): 85 to 202 s each on 16 vCPUs (AMD EPYC, Intel Xeon).", "optB88-vdW single point on a slab, with a search for lower electronic states, 2 runs (64 to 75 atoms): 29 to 32 s each on 16 vCPUs (AMD EPYC).", "RPBE single point on a slab, with a search for lower electronic states, 2 runs (64 to 75 atoms): 24 to 27 s each on 16 vCPUs (AMD EPYC).", "rev-vdW-DF2 force constants of an adsorbate by finite differences in the DFT code, 2 runs (75 atoms): 438 to 484 s each on 16 vCPUs (AMD EPYC)."]}